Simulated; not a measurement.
{"formula": "Ge", "space_group": "Fd-3m", "property": "band gap", "method": {"name": "HSE06, without phonons or spin–orbit coupling, but for the values that name the coupling", "program": "dft", "known_error": "In our tests on 150 semiconductors to which it gave 1 to 4 eV, HSE06 missed the measured gap by 0.3 eV on average, and was up to about 1 eV too narrow in ionic ones."}, "values": {"band_gap_eV": 1.42, "gap_type": "direct", "valence_top_at": "L", "conduction_bottom_at": "L", "least_direct_gap_eV": 1.42, "band_gap_with_spin_orbit_eV": 1.42}, "structure": {"origin_choice": 2, "cell": {"a": 15.249}, "sites": [["Ge", "8a", 0.125, 0.125, 0.125], ["Ge", "32e", 0.2169, 0.2169, 0.2169], ["Ge", "96g", 0.0674, 0.0674, 0.3704]], "relaxed_in": "r²SCAN", "starting_structure": "a calculated one from the Materials Project"}, "ground_state": {"method": "r²SCAN", "program": "dft", "energy_above_hull_meV_per_atom": 45, "band_gap_eV": 1.06, "magnetic_order": "none"}, "notes_on_the_results": {"notes": ["Spin–orbit coupling doesn't change the gap in r²SCAN on this structure, and so is taken not to change HSE06's.", "The remaining notes are on the crystal's structure and ground state.", "Another structure of this formula, a measured one (COD 9011999) in space group Fd-3m too but with its atoms arranged differently, lies 44 meV per atom below the crystal."]}, "run_times": {"this_property": ["HSE06 single point with band energies (34 atoms, 16 k-points, bands at 2 k-points): 57 s on 32 vCPUs (AMD EPYC).", "r²SCAN+SOC single point with band energies (34 atoms, 16 k-points, with a search for the band edges over many further k-points): 34 s on 16 vCPUs (AMD EPYC).", "Together these used 39 vCPU-minutes.", "Of these, the runs added for a study of the band edges with spin–orbit coupling (methods run: r²SCAN+SOC) used 9.1 vCPU-minutes.", "A calculation may also rest on runs that weren't added for it."]}}